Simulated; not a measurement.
{"formula": "Rb2PaAt6", "space_group": "Fm-3m", "property": "relaxed structure and formation energy", "method": {"name": "r²SCAN+rVV10", "program": "dft", "known_error": "On compounds of Pa to Cm in our tests, with or without rVV10, it missed over 50 measured formation enthalpies by 0.07 to 0.08 eV per atom and 147 volumes by 2.2% on average."}, "notes": ["A learned potential took the relaxation's first steps, and DFT finished it. No distortion of lower symmetry was looked for, except any that an order of spins or orbitals brings, so the crystal may be unstable against one.", "The values with spin–orbit coupling rest on a further run, with no atom moved and the spins started along c. All the others leave it out. With Pa to Cm we haven't tested the coupling's effect on the formation energy against measurement, and it can differ much between functionals and between programs.", "The hull is built from a list of measured and predicted phases of these elements, in the same method. Most of those were relaxed by a learned potential and then loosely by DFT, which in a few left the potential's cell as it was.", "Our list of phases has no other structure of this formula, so none was compared.", "Nearly all the compounds of At from which the hull is built are copies of like elements' compounds, so a missing competing phase is likelier than usual.", "Few compounds of Pa have been made, so a missing competing phase is likelier than usual.", "Spin–orbit coupling, left out unless a result names it, is strong in At. In our r²SCAN tests it raised four astatides' formation energies by 0.2 eV per At atom, lowered KAtF₄'s by as much, and narrowed the astatides' gaps by up to 0.9 eV.", "A partly filled 5f shell has several states in r²SCAN, and a calculation can end in one that is up to 0.1 eV per atom above the lowest, with another gap and another ranking of the magnetic orders.", "The moments on protactinium are the spins alone, without the orbital moment, which opposes the spin and is usually as large or larger. The real moments on protactinium, and their order, may be quite different, or they may vanish.", "Its gap is called direct or indirect in the zone of the magnetic cell, which is twice as large as the crystal's primitive cell and folds its bands.", "With moments on an open 5f shell, the gap in r²SCAN+rVV10 was typically one to two thirds of HSE06's in our tests, both without spin–orbit coupling, which may narrow them.", "With spin–orbit coupling a gap in r²SCAN+rVV10 is usually too narrow, so it needn't be nearer the real one than the gap without.", "r²SCAN+rVV10 can choose the wrong magnetic order, or give one to a crystal that really has none."], "caution": "Some of these results are doubtful; see the notes after them.", "structure": {"cell": {"a": 12.08}, "sites": [["Rb", "8c", 0.25, 0.25, 0.25], ["Pa", "4a", 0, 0, 0], ["At", "24e", 0.2574, 0, 0]], "relaxed_in": "r²SCAN+rVV10", "before_relaxation": {"source": "a guess, made by putting other elements into another crystal's structure, with its cell estimated from like compounds, by learned potentials and a fit to DFT's volumes", "space_group": "Fm-3m", "cell": {"a": 12.202}, "sites": [["Rb", "8c", 0.25, 0.25, 0.25], ["Pa", "4a", 0, 0, 0], ["At", "24e", 0.2532, 0, 0]]}}, "values": {"formation_energy_eV_per_atom": -1.175, "energy_above_hull_meV_per_atom": 0, "band_gap_eV": 1.11, "gap_is_direct": true, "least_direct_gap_eV": 1.11, "density_g_per_cm3": 6.26, "volume_Å3_per_atom": 48.97, "magnetic_order": "antiferromagnetic", "kind_of_order_is_decided_in_this_method": true, "net_moment_μB_per_formula_unit": 0.0, "formation_energy_with_spin_orbit_eV_per_atom": -1.063, "band_gap_with_spin_orbit_eV": 0.92, "dimensions_of_bonding": 3, "is_polar": false, "nearest_neighbours_Å": {"Pa–At": 3.11, "Rb–At": 4.27}, "neighbours": {"Rb": "12 At at 4.27 Å [RbAt₁₂ cuboctahedron]", "Pa": "6 At at 3.11 Å [PaAt₆ octahedron]", "At": "1 Pa at 3.11 Å and 4 Rb at 4.27 Å"}, "lowest_mixture_of_other_formulas": [{"formula": "PaAt4", "space_group": "P2_1/c", "share_of_atoms": 0.556, "formation_energy_eV_per_atom": -0.83, "structure_is_by_analogy": true}, {"formula": "RbAt", "space_group": "Pm-3m", "share_of_atoms": 0.444, "formation_energy_eV_per_atom": -1.516, "structure_is_by_analogy": true}], "energy_above_that_mixture_meV_per_atom": -40}, "notes_on_the_results": {"notes": ["The formation energy is relative to bcc Rb, tetragonal Pa and solid At₂ (a calculated form, as the solid has never been made).", "The relaxed crystal is itself among the listed phases, one built by analogy with a form of Rb₂PaI₆.", "Astatine and protactinium have no stable isotopes, so this crystal is radioactive.", "The spins lie 8.5 Å or more apart and hardly couple, so they would be paramagnetic at all but the lowest temperatures.", "Spin–orbit coupling changes the gap by at most a third, and on average narrows the direct gaps by under a third of the least one, so the bands are taken not to be inverted by it. Its band edges weren't searched for again with spin–orbit coupling, so its gap with that may be too wide."]}, "run_times": {"relaxation_and_ground_state": ["The learned potential PET-MAD, first guess at the structure, which DFT may not use (9 atoms): 11 s on 4 vCPUs (AMD EPYC).", "r²SCAN+rVV10 single point, 6 runs: from 14 s (9 atoms, 16 k-points, light settings) to 79 s (9 atoms, 3×3×3 k-mesh, spin-polarised) on 4 vCPUs (Intel Xeon), summing to 4.3 min.", "r²SCAN+rVV10 relaxation (9 atoms, 3×3×3 k-mesh, spin-polarised, 17 steps): 10 min on 4 vCPUs (Intel Xeon).", "r²SCAN+rVV10 relaxation, 3 runs (spin-polarised, 2 steps): from 40 s (9 atoms, 5×5×5 k-mesh) to 1.8 min (18 atoms, 54 k-points) on 16 vCPUs (Intel Xeon), summing to 3.4 min.", "r²SCAN+rVV10 single point with band energies, 3 runs (18 atoms, spin-polarised): from 64 s (8 k-points, bands at 8 k-points) to 2.3 min (54 k-points, bands at 16 k-points) on 16 vCPUs (Intel Xeon), summing to 5.3 min.", "r²SCAN+rVV10+SOC single point with band energies (18 atoms, 8 k-points, bands at 8 k-points): 9.7 min on 16 vCPUs (Intel Xeon).", "Together these used 5.9 vCPU-hours."]}}